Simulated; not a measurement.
{"formula": "Cs11LiMn4O16", "space_group": "I-42m", "property": "relaxed structure and formation energy", "method": {"name": "r²SCAN+U (U = 1.7 eV on Mn)", "program": "dft", "known_error": "On oxides and halides with a U in our tests, it missed measured formation enthalpies by 0.03 eV per atom and volumes by 1% on average. Its competing phases and elements may have used any of our builds. Put on one zero, their energies agreed within 0.13 meV per atom in nine of ten, but about one magnetic run in fifty ended in another state."}, "notes": ["A learned potential took the relaxation's first steps, and DFT finished it. No distortion of lower symmetry was looked for, except any that an order of spins or orbitals brings, so the crystal may be unstable against one.", "The hull is built from a list of measured and predicted phases of these elements, in the same method. Most of those were relaxed by a learned potential and then loosely by DFT, which in a few left the potential's cell as it was.", "The energies of the metals with a U, and of O₂, F₂ and Cl₂, each have a shift that is fitted to measured formation enthalpies.", "A label such as Cs1 counts that element's sites, in the structure's order.", "The formation energy is relative to bcc Cs, bcc Li, Mn's fitted energy and O₂'s fitted energy.", "Our list of phases has no other structure of this formula, so none was compared.", "In our tests on oxides, the gap in r²SCAN with a U missed measured ones by 0.5 eV on average, and was about as often too wide as too narrow.", "r²SCAN+U can choose the wrong magnetic order, or give one to a crystal that really has none."], "caution": "Some of these results are doubtful; see the notes after them.", "structure": {"cell": {"a": 8.332, "c": 19.775}, "sites": [["Cs", "2a", 0, 0, 0], ["Cs", "4c", 0, 0.5, 0], ["Cs", "4d", 0, 0.5, 0.25], ["Cs", "4e", 0, 0, 0.2064], ["Cs", "8i", 0.1862, 0.1862, 0.3796], ["Li", "2b", 0, 0, 0.5], ["Mn", "8i", 0.2454, 0.2454, 0.6171], ["O", "8i", 0.1518, 0.1518, 0.5506], ["O", "8i", 0.1725, 0.1725, 0.6911], ["O", "16j", 0.0541, 0.2863, 0.1155]], "relaxed_in": "r²SCAN+U (U = 1.7 eV on Mn)", "before_relaxation": {"source": "a guess, made by putting other elements into another crystal's structure, and relaxing or resizing it with learned potentials", "space_group": "I-42m", "cell": {"a": 8.418, "c": 19.442}, "sites": [["Cs", "2a", 0, 0, 0], ["Cs", "4c", 0, 0.5, 0], ["Cs", "4d", 0, 0.5, 0.25], ["Cs", "4e", 0, 0, 0.2022], ["Cs", "8i", 0.1864, 0.1864, 0.3804], ["Li", "2b", 0, 0, 0.5], ["Mn", "8i", 0.2412, 0.2412, 0.6176], ["O", "8i", 0.1485, 0.1485, 0.55], ["O", "8i", 0.1674, 0.1674, 0.6925], ["O", "16j", 0.0598, 0.2893, 0.1156]]}}, "values": {"formation_energy_eV_per_atom": -1.813, "energy_above_hull_meV_per_atom": 5, "band_gap_eV": 2.27, "gap_is_direct": true, "least_direct_gap_eV": 2.27, "density_g_per_cm3": 4.7, "volume_Å3_per_atom": 21.45, "magnetic_order": "antiferromagnetic", "kind_of_order_is_decided_in_this_method": false, "net_moment_μB_per_formula_unit": 0.0, "dimensions_of_bonding": 3, "is_polar": false, "nearest_neighbours_Å": {"Mn–O": 1.69, "Li–O": 2.05, "Cs–O": 2.87}, "neighbours": {"Cs1": "8 O at 3.33 Å", "Cs2": "8 O (4 at 2.93 and 4 at 3.32 Å)", "Cs3": "8 O (4 at 3.23 and 4 at 3.30 Å)", "Cs4": "6 O (2 at 2.87 and 4 at 3.02 Å) [2 more O at 3.87 Å]", "Cs5": "7 O at 3.08 to 3.41 Å and 1 Li at 3.24 Å [3 more O at 3.97 to 4.08 Å]", "Li": "4 O at 2.05 Å [LiO₄ tetrahedron, angles 104 to 122°]", "Mn": "4 O (2 at 1.69, 1 at 1.70 and 1 at 1.72 Å) [MnO₄ tetrahedron]", "O1": "1 Mn at 1.72 Å, 1 Li at 2.05 Å and 5 Cs (2 at 3.15, 2 at 3.32 and 1 at 3.41 Å)", "O2": "1 Mn at 1.70 Å and 5 Cs (1 at 2.87 and 4 at 3.30 Å)", "O3": "1 Mn at 1.69 Å and 5 Cs at 2.93 to 3.33 Å"}, "shortest_distances_of_other_pairs_Å": {"Cs–Mn": 3.48, "Li–Mn": 3.71, "Cs–Cs": 3.86}, "lowest_mixture_of_other_formulas": [{"formula": "Cs3MnO4", "space_group": "Pnma", "share_of_atoms": 0.75, "formation_energy_eV_per_atom": -1.795, "structure_is_by_analogy": true}, {"formula": "Cs2LiMnO4", "space_group": "Cmc2_1", "share_of_atoms": 0.25, "formation_energy_eV_per_atom": -1.887, "structure_is_from": "the Materials Project"}], "energy_above_that_mixture_meV_per_atom": 5}, "notes_on_the_results": {"notes": ["The lowest orders that were compared lie within 1 meV per magnetic atom of each other, so in this method the crystal would order only below about 10 K, if at all, unless other pairs of spins couple more strongly.", "Through its 4 O, Li shares corners with 4 Mn. Through its 4 O, Mn shares a corner with 1 Li. That count leaves out Cs.", "The relaxed crystal is itself among the listed phases, one built by analogy with a form of K₁₁LiMn₄O₁₆.", "The magnetic order is undecided, since the lowest states are too close to rank with confidence.", "The gap depends on the order: in r²SCAN+U and on the same k-points, another state, with a net moment of 4.0 μB per formula unit, has a gap that is 0.10 eV narrower.", "Occupations of the d shells' natural orbitals, out of 1 for each spin, with U = 1.7 eV on Mn: Mn, majority 0.99 × 2, 0.49 × 2, 0.48 and minority 0.39 × 2, 0.38, 0.26 × 2.", "The electrons with a U may settle in several states, and this is the lowest that a search found in this cell.", "The band gap is direct, at the zone-boundary point k = (0.5, 0.5, 0). Here k is in the reciprocal axes of the conventional cell."]}, "run_times": {"relaxation_and_ground_state": ["The learned potential PET-OMat, first guess at the structure, which DFT may not use (32 atoms): 12 s on 4 vCPUs (AMD EPYC).", "r²SCAN+U single point, 7 runs (32 atoms): from 26 s (16 k-points, light settings) to 59 s (16 k-points, spin-polarised, light settings) on 4 vCPUs (Intel Xeon), summing to 5.3 min.", "r²SCAN+U single point, 12 runs (spin-polarised): from 16 s (32 atoms, 16 k-points, light settings) to 1.8 min (32 atoms, 75 k-points) on 16 vCPUs, summing to 7.3 min.", "r²SCAN+U search for the lowest filling of the orbitals, 2 runs (32 atoms, 9 k-points, spin-polarised, light settings): 88 s to 2.9 min each on 4 vCPUs (Intel Xeon).", "r²SCAN+U relaxation (32 atoms, 16 k-points, spin-polarised, 5 steps): 17 s on 16 vCPUs (AMD EPYC).", "r²SCAN+U single point with band energies, 3 runs (32 atoms, 75 k-points, spin-polarised): from 94 s (bands at 15 k-points) to 3.0 min (bands at 49 k-points) on 16 vCPUs (Intel Xeon), summing to 7.5 min.", "Together these used 4.7 vCPU-hours."]}}